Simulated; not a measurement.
{"formula": "Y3InO6", "space_group": "R-3", "property": "band gap", "method": {"name": "HSE06, without phonons or spin–orbit coupling, but for the values that name the coupling", "program": "dft"}, "notes": ["Coordinates of k are in the reciprocal axes of the conventional cell."], "caution": "The crystal's structure or ground state is in some doubt; see the notes after the results.", "values": {"band_gap_eV": 5.2, "gap_type": "indirect", "valence_top_at": "zone-boundary point k = (0.5, 0.5, 0)", "conduction_bottom_at": "Γ", "least_direct_gap_eV": 5.37, "least_direct_gap_at": "Γ", "band_gap_with_spin_orbit_eV": 5.19}, "measured": ["Measured on Y1.5In0.5O3 (alloy, Ia-3): band gap 4.7 eV (film, UV-vis transmission)."], "structure": {"cell": {"a": 9.521, "c": 11.064}, "sites": [["Y", "18f", 0.0407, 0.2664, 0.2065], ["In", "3a", 0, 0, 0], ["In", "3b", 0, 0, 0.5], ["O", "18f", 0.0268, 0.2136, 0.4028], ["O", "18f", 0.0281, 0.1873, 0.8752]], "relaxed_in": "r²SCAN", "starting_structure": "a calculated one from the Alexandria database"}, "ground_state": {"method": "r²SCAN", "program": "dft", "energy_above_hull_meV_per_atom": 9, "band_gap_eV": 4.23, "magnetic_order": "none"}, "notes_on_the_results": {"notes": ["The gap with spin–orbit coupling is HSE06's, less the 0.01 eV that the coupling takes from the gap in r²SCAN on this structure.", "The remaining notes are on the crystal's structure and ground state.", "Learned potentials relaxed some other structures of this formula and put them higher, and DFT didn't calculate them, so one may still be lower."], "on_the_method": {"known_error": "In our tests on crystals other than halides to which it gave 4 to 6 eV, HSE06 missed 14 measured band gaps by 0.4 eV on average, nearly always too narrow, and 28 edges of absorption by as much, either way."}}, "run_times": {"this_property": ["HSE06 single point with band energies (20 atoms, 3×3×3 k-mesh, bands at 2 k-points): 47 s on 16 vCPUs (AMD EPYC).", "r²SCAN+SOC single point with band energies (20 atoms, 32 k-points, with a search for the band edges): 3.2 min on 16 vCPUs (AMD EPYC).", "Together these used 65 vCPU-minutes.", "Of these, the runs added for a study of the band edges with spin–orbit coupling used 52 vCPU-minutes."]}}